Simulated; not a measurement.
{"formula": "BiTiNbO6", "space_group": "P1", "property": "surface energy and band edges", "of": {"face": "(1 -1 1)", "terminations": ["2 O, with O at 0.16 Å, O at 0.33 Å and Ti2O at 0.73 Å beneath it as cut", "2 O, with O at 0.13 Å, O at 0.36 Å and Nb2O at 0.76 Å beneath it as cut"]}, "method": {"name": "r²SCAN on a slab", "program": "dft"}, "notes": ["The slab's two sides differ, so its energy and stress are their means, and any pair of numbers is in the order of the terminations.", "The slab is bare and stoichiometric. A learned potential (PET-OMat) chose its cut.", "The values leave out spin–orbit coupling.", "The remaining notes are on the crystal's structure and ground state.", "With spin–orbit coupling a gap in r²SCAN is usually too narrow, so it needn't be nearer the real one than the gap without."], "caution": "Some of these results are doubtful; see the notes after them.", "structure": {"cell": {"a": 5.286, "b": 6.944, "c": 7.569, "alpha": 67.96, "beta": 69.97, "gamma": 81.75}, "sites": [["Bi", "1a", 0, 0, 0], ["Bi", "1a", 0.4645, 0.9902, 0.5027], ["Ti", "1a", 0.0103, 0.3565, 0.2367], ["Ti", "1a", 0.5243, 0.3655, 0.7208], ["Nb", "1a", 0.4336, 0.5996, 0.2819], ["Nb", "1a", 0.9295, 0.5887, 0.7968], ["O", "1a", 0.0111, 0.849, 0.7804], ["O", "1a", 0.1565, 0.6586, 0.1667], ["O", "1a", 0.1975, 0.3765, 0.9472], ["O", "1a", 0.2458, 0.5778, 0.5661], ["O", "1a", 0.2853, 0.2934, 0.3489], ["O", "1a", 0.4188, 0.1124, 0.739], ["O", "1a", 0.5664, 0.8641, 0.188], ["O", "1a", 0.6477, 0.6586, 0.6898], ["O", "1a", 0.7082, 0.4281, 0.4384], ["O", "1a", 0.7355, 0.5167, 0.0835], ["O", "1a", 0.7966, 0.2865, 0.8293], ["O", "1a", 0.8782, 0.0978, 0.3176]], "relaxed_in": "r²SCAN", "starting_structure": "a calculated one from the Materials Project", "slab": {"atoms": 108, "thickness_A": 20.5, "surface_cell": {"a": 7.6, "b": 9.31, "gamma": 90.2}}}, "values": {"mean_surface_energy_J_per_m2": null, "ionisation_energy_eV": null, "electron_affinity_eV": null}, "ground_state": {"method": "r²SCAN", "program": "dft", "energy_above_hull_meV_per_atom": 10, "magnetic_order": "none"}, "notes_on_the_results": {"notes": ["As cut, the slab has an electric field inside, from a polar cut or from charge that passes between its sides, and it wasn't relaxed. Another termination of this face needn't have one. Such a field tilts a slab's levels, and makes its energy depend on its thickness. So its figures are unreliable, and none is given as a value.", "The cut breaks 5.7 Bi–O (2.24 to 2.47 Å), 2.8 Nb–O (2.13 to 2.17 Å) and 2.8 Ti–O (2.10 to 2.23 Å) bonds per nm², for the two new faces together.", "The remaining notes are on the crystal's structure and ground state.", "Without spin–orbit coupling, a wide gap in r²SCAN of an oxide of Bi is typically within about 10% of the measured edge of absorption."], "on_the_method": {"known_error": "None applies, since it gives no value."}}, "run_times": {"this_property": ["The learned potential PET-OMat, first guess at the structure, which DFT may not use (18 atoms): 18 s on 4 vCPUs (AMD EPYC).", "The learned potential PET-OMat, screening and relaxations of candidate slabs, 5 runs (at most 128 atoms): from 2.6 min (1 face) to 12 min (16 faces) on 16 vCPUs (AMD EPYC), summing to 26 min.", "r²SCAN single point, 17 runs: from 10 s (36 atoms, 24 k-points) to 7.7 min (108 atoms, 48 k-points, cell with vacuum) on 16 vCPUs (AMD EPYC), summing to 26 min.", "r²SCAN single point, 3 runs (18 atoms): from 27 s (54 k-points) to 28 s (60 k-points) on 4 vCPUs (AMD EPYC), summing to 82 s.", "r²SCAN relaxation in a fixed cell, 2 runs (6 k-points, cell with vacuum): 54 s (72 atoms, 7 steps) and 2.3 min (108 atoms, 11 steps) on 16 vCPUs (AMD EPYC).", "r²SCAN single point with band energies (108 atoms, 6 k-points, bands at 17 k-points, cell with vacuum): 2.3 min on 16 vCPUs (AMD EPYC).", "r²SCAN single point with band energies, 2 runs (18 atoms, bands at 1 k-point): 22 s (36 k-points) and 25 s (45 k-points) on 4 vCPUs (AMD EPYC).", "HSE06 single point with band energies (18 atoms, 45 k-points, bands at 7 k-points): 37 s on 16 vCPUs (AMD EPYC).", "HSE06 single point (72 atoms, 4 k-points, cell with vacuum): 2.3 min on 16 vCPUs (AMD EPYC).", "Together these used 16 vCPU-hours.", "These runs were for 8 cuts of its faces together."]}}